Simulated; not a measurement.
{"formula": "FrNa2BS3", "space_group": "Pmmn", "property": "relaxed structure and formation energy", "method": {"name": "r²SCAN+rVV10", "program": "dft", "known_error": "On compounds with a large volume per atom in our tests, it missed measured formation enthalpies by 0.06 eV per atom and volumes by 1.7% on average."}, "notes": ["A learned potential took the relaxation's first steps, and DFT finished it. No distortion of lower symmetry was looked for, except any that an order of spins or orbitals brings, so the crystal may be unstable against one.", "The values with spin–orbit coupling rest on a further run, with no atom moved. All the others leave it out.", "The hull is built from a list of measured and predicted phases of these elements, in the same method. Most of those were relaxed by a learned potential and then loosely by DFT, which in a few left the potential's cell as it was.", "A label such as S1 counts that element's sites, in the structure's order.", "Our list of phases has no other structure of this formula, so none was compared.", "Nearly all the compounds of Fr from which the hull is built are copies of like elements' compounds, so a missing competing phase is likelier than usual.", "Francium has no stable isotope, so this crystal is radioactive.", "The gap in r²SCAN+rVV10 is typically 20 to 30% too narrow, by our tests."], "values": {"formation_energy_eV_per_atom": -1.167, "energy_above_hull_meV_per_atom": 0, "band_gap_eV": 2.77, "gap_is_direct": false, "least_direct_gap_eV": 2.89, "density_g_per_cm3": 3.6, "volume_Å3_per_atom": 24.8, "magnetic_order": "none", "formation_energy_with_spin_orbit_eV_per_atom": -1.167, "band_gap_with_spin_orbit_eV": 2.77, "least_direct_gap_with_spin_orbit_eV": 2.89, "dimensions_of_bonding": 3, "is_polar": false, "nearest_neighbours_Å": {"B–S": 1.81, "Na–S": 2.75, "Fr–S": 3.57}, "neighbours": {"Fr": "8 S at 3.57 to 3.97 Å and 4 Na (2 at 3.86 and 2 at 3.98 Å) [4 more S at 4.32 Å]", "Na": "5 S (1 at 2.75, 2 at 2.81 and 2 at 2.87 Å) [distorted NaS₅ square pyramid]", "B": "3 S (1 at 1.81 and 2 at 1.84 Å)", "S1": "1 B at 1.81 Å, 2 Na at 2.75 Å and 4 Fr (2 at 3.57 and 2 at 3.81 Å)", "S2": "1 B at 1.84 Å, 4 Na (2 at 2.81 and 2 at 2.87 Å) and 2 Fr at 3.82 and 3.97 Å"}, "shortest_distances_of_other_pairs_Å": {"Na–B": 3.17, "Na–Na": 3.28, "Fr–B": 3.72}, "lowest_mixture_of_other_formulas": [{"formula": "Na3BS3", "space_group": "C2/c", "share_of_atoms": 0.667, "formation_energy_eV_per_atom": -1.129, "structure_is_from": "the Materials Project"}, {"formula": "Fr3BS3", "space_group": "P2_1/c", "share_of_atoms": 0.333, "formation_energy_eV_per_atom": -1.211, "structure_is_by_analogy": true}], "energy_above_that_mixture_meV_per_atom": -10}, "structure": {"origin_choice": 2, "cell": {"a": 7.063, "b": 7.301, "c": 6.733}, "sites": [["Fr", "2a", 0.25, 0.25, 0.1187], ["Na", "4e", 0.25, 0.5256, 0.6291], ["B", "2b", 0.25, 0.75, 0.2264], ["S", "2b", 0.25, 0.75, 0.9575], ["S", "4f", 0.5279, 0.25, 0.6314]], "relaxed_in": "r²SCAN+rVV10", "before_relaxation": {"source": "a guess, made by putting other elements into another crystal's structure, with its cell estimated from like compounds, by learned potentials and a fit to DFT's volumes", "space_group": "Pmmn", "origin_choice": 2, "cell": {"a": 7.096, "b": 7.473, "c": 6.843}, "sites": [["Fr", "2a", 0.25, 0.25, 0.0955], ["Na", "4e", 0.25, 0.5282, 0.6245], ["B", "2b", 0.25, 0.75, 0.2242], ["S", "2b", 0.25, 0.75, 0.957], ["S", "4f", 0.5273, 0.25, 0.6332]]}}, "notes_on_the_results": {"notes": ["Through its 5 S, Na shares a face with 1 Na, edges with 3 Na and 1 B, and corners with 4 Na (Na–S–Na 142°) and 3 B. Through its 3 S, B shares edges with 2 Na, and corners with 6 Na. That count leaves out Fr.", "The formation energy is relative to bcc Fr (a calculated form, as the solid has never been made), bcc Na, α-rhombohedral B and orthorhombic S₈.", "The relaxed crystal is itself among the listed phases, one built by analogy with a form of CsNa₂BS₃.", "No moments survive from a start with parallel spins.", "The band gap is indirect, from the zone-boundary point k = (0, 0, 0.5) to Γ. The least direct gap lies at the zone-boundary point k = (0, 0, 0.5). Here k is in the reciprocal axes of the conventional cell."]}, "run_times": {"relaxation_and_ground_state": ["The learned potential PET-MAD, first guess at the structure, which DFT may not use (14 atoms): 11 s on 4 vCPUs (Intel Xeon).", "r²SCAN+rVV10 single point, 3 runs (14 atoms): from 18 s (3×3×3 k-mesh) to 61 s (36 k-points, spin-polarised) on 4 vCPUs (Intel Xeon), summing to 2.1 min.", "r²SCAN+rVV10 relaxation (14 atoms, 36 k-points, 7 steps): 52 s on 16 vCPUs (Intel Xeon).", "r²SCAN+rVV10 single point with band energies (14 atoms, 36 k-points, bands at 66 k-points): 8 s on 16 vCPUs (AMD EPYC).", "r²SCAN+rVV10 single point with band energies, 3 runs (14 atoms, 36 k-points): from 15 s (bands at 21 k-points) to 37 s (bands at 22 k-points) on 4 vCPUs, summing to 68 s.", "r²SCAN+rVV10+SOC single point with band energies (14 atoms, 3×3×3 k-mesh, bands at 13 k-points): 63 s on 16 vCPUs (Intel Xeon).", "Together these used 46 vCPU-minutes."]}}